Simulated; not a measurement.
{"material": "amorphous SiO₂/largely crystalline HfO₂ with an oxide layer of 75% Sn and 25% Sc", "family": "dipole layers between amorphous silica and largely crystalline hafnia", "design": {"dopant": "Sc", "codopant": "Sn", "share": 75}, "added_cations_1e14_per_cm2": {"Sc": 1.81, "Sn": 5.44}, "method": "Learned potentials made this structure. NEP89 quenched the two films, and PET-MAD relaxed them, and then, with every mass set to 25 u, melted the middle of the stack at 5000 K, held it at 3200 K for 4.5 ps, cooled it to 1400 K in 9 ps and then to 100 K, and relaxed it. r²SCAN at 500 eV (PAW, Γ point, dipole correction) then relaxed it for up to 12 steps, towards 0.12 eV/Å. Atoms tagged 0 stayed where the potentials put them, and those tagged 2 moved as one body. The undoped stacks' and crystalline oxides' values were calculated beforehand in the DFT code, with the same PAW files. A threshold shift is the vacuum step of a blank, which is the same stack with a layer of HfO₂, less this stack's.", "check_against_measurements": "This method missed its check: for six elements, differences between mean shifts were 0.32 V off, where 0.25 was allowed and predicting no change gives 0.44. That supports a large change's direction, and not its size. The other quantities are unchecked. Measured with Sc alone, in other stacks: −0.05 V for a whole film of its oxide, with fixed charge taken out (Adachi et al., ECS Transactions 11(4), 157, 2007). No measured shift was compared for Sn.", "limits": "There is no silicon channel, gate metal or fixed charge, and the layer was put at the interface by hand. The potentials have no explicit long-range electrostatics. PET-MAD's energies favour large dipoles more than r²SCAN's do, so it probably exaggerates differences between layers. The slab's free faces can set its gap. The melt's height is fixed by an assumed volume for each oxide, which the added thickness mostly repeats.", "note": "This is one small glass. Its step scatters from glass to glass by 0.6 to 1.2 V, depending on the layer, so only the mean of many is a prediction. A state's shares are as the DFT code divides it among the atoms, and another division would give other shares.", "zero_of_the_shifts": "The blank only adds HfO₂ to HfO₂, which should shift nothing, yet its vacuum step lies 0.26 ± 0.05 V from that of the stack with no layer, for an unknown cause. So the zero of these shifts is unsure by about that much, and those from the blank were mostly more negative than the measured ones. This layer's mean shift is negative from the blank and positive from the stack with no layer, so the calculation doesn't show which way it moves a threshold.", "threshold_shift_of_all_cells_V": {"mean": -0.063, "standard_error": 0.071, "cells": 120, "mean_from_the_stack_with_no_layer": 0.221}, "left_out_of_the_mean_because": "the gap was under 0.2 eV", "r2SCAN": {"vacuum_step_hafnia_less_silica_eV": -1.637, "slab_gap_eV": 0.157, "highest_filled_state_shares": {"O": 0.95, "Si": 0.0, "Hf": 0.05, "Sn": 0.0, "Sc": 0.0}, "lowest_empty_state_shares": {"O": 0.95, "Si": 0.0, "Hf": 0.03, "Sn": 0.01, "Sc": 0.0}, "threshold_shift_V": 0.342, "largest_force_left_eV_per_angstrom": 0.117, "dopants": {"Sc": {"effective_coordination_number": 5.76, "oxygen_bond_angstrom": 2.127, "share_of_its_oxygens_on_Si": 0.27, "share_of_its_oxygens_on_Hf": 0.55}, "Sn": {"effective_coordination_number": 4.95, "oxygen_bond_angstrom": 2.073, "share_of_its_oxygens_on_Si": 0.26, "share_of_its_oxygens_on_Hf": 0.65}}, "Si_O_Si_bridges": 43, "oxygens_on_one_Si": 10, "O_O_bonds": 0}, "structure_from_the_learned_potentials": {"cell_angstrom": [10.5, 10.5, 29.0], "elements": "O O Si O O O O Si O O O Si O O O Si O Si Si O O O O O O O Si O Si Si O O O Si O O Si O Si O Si O O O O Si O O Si O Si O O O O Si O O Si O O Si Si O O Si Si O Si Si O O O O Hf O O O O O O O O O Hf Hf O Hf Hf O O Hf O Hf O O O Hf O Hf Hf O O O O O O Hf Hf O O O Hf Hf O O Hf O Hf O O Hf O O O Hf O O O O Hf Hf O Hf O O O Hf O O O O Hf Hf O O Sn Sn Sn O Sc O O O O Sc Sn O O O Sn O O O O O Sn", "tags": "10001001100001100100101100100110101011111001100111110011100001001111001122121112221222121112211211212121222122111212121122221221111222112111212111111111111111111111111", "positions_angstrom": [[6.392, 9.089, 9.857], [10.329, 9.98, 5.407], [3.38, 1.358, 6.11], [6.757, 5.049, 8.304], [10.393, 10.048, 12.64], [6.169, 8.656, 5.607], [4.841, 9.188, 7.789], [3.524, 8.561, 11.621], [7.27, 4.992, 15.754], [3.032, 5.545, 5.182], [8.821, 7.913, 5.483], [7.364, 7.682, 6.151], [7.902, 3.769, 6.335], [8.18, 7.389, 10.322], [0.861, 2.526, 10.4], [0.332, 0.782, 6.226], [10.494, 8.426, 7.516], [4.235, 2.056, 9.107], [10.331, 9.633, 8.605], [9.469, 2.91, 8.331], [8.399, 5.727, 12.275], [4.723, 3.605, 8.932], [4.891, 5.787, 10.157], [5.357, 0.885, 9.312], [10.488, 4.592, 6.627], [1.016, 7.548, 5.217], [10.301, 3.476, 9.644], [3.54, 8.05, 5.845], [9.413, 3.357, 6.771], [3.755, 5.568, 11.333], [6.208, 2.639, 16.71], [0.295, 0.471, 7.829], [9.253, 3.852, 10.784], [10.304, 8.426, 5.885], [2.855, 5.66, 16.454], [1.853, 0.997, 5.79], [0.54, 9.099, 11.541], [2.656, 4.42, 10.985], [2.239, 2.857, 11.244], [3.862, 3.568, 15.175], [8.909, 8.458, 14.508], [9.912, 2.078, 5.903], [6.963, 6.157, 5.847], [8.42, 4.12, 18.254], [0.695, 4.726, 9.064], [3.625, 4.202, 5.948], [1.872, 6.428, 7.348], [2.085, 9.162, 12.161], [7.713, 8.463, 9.217], [3.855, 9.344, 10.238], [5.828, 4.624, 9.569], [8.323, 8.194, 12.994], [3.558, 1.579, 7.717], [3.666, 2.724, 5.259], [3.326, 1.955, 10.422], [5.068, 9.783, 9.282], [7.903, 3.266, 13.078], [4.324, 0.111, 5.643], [2.386, 6.914, 5.864], [5.187, 4.408, 6.316], [7.48, 7.823, 7.75], [8.84, 7.202, 11.8], [4.714, 9.126, 6.188], [2.556, 3.998, 7.172], [0.679, 9.485, 9.964], [8.036, 4.224, 11.774], [8.266, 6.122, 16.364], [6.726, 4.08, 10.801], [6.7, 4.818, 6.693], [1.29, 4.928, 7.584], [2.163, 2.466, 12.796], [8.775, 9.676, 9.046], [6.419, 5.819, 23.753], [1.169, 8.573, 21.993], [3.139, 3.801, 17.288], [1.16, 5.845, 21.802], [2.622, 7.205, 19.616], [3.462, 0.272, 14.653], [1.298, 4.145, 18.25], [4.673, 8.575, 21.981], [4.671, 0.6, 21.796], [6.419, 0.569, 23.749], [4.886, 0.206, 18.157], [2.916, 5.82, 23.747], [9.921, 9.693, 22.29], [8.167, 1.856, 23.386], [4.917, 6.87, 14.933], [8.168, 7.105, 23.383], [1.038, 1.086, 19.729], [2.284, 9.85, 19.945], [4.841, 5.179, 17.967], [4.669, 1.858, 23.38], [4.667, 3.323, 21.991], [4.659, 1.326, 19.764], [3.15, 1.826, 16.738], [9.918, 8.258, 23.818], [3.088, 7.037, 11.334], [8.318, 0.895, 19.756], [6.416, 8.26, 23.805], [4.441, 6.238, 19.632], [4.668, 7.11, 23.375], [8.6, 10.021, 14.884], [6.416, 3.01, 23.814], [2.772, 1.898, 20.057], [1.164, 3.321, 21.99], [9.916, 5.816, 23.753], [8.175, 8.57, 21.993], [0.902, 8.565, 19.15], [9.914, 4.44, 22.283], [9.915, 3.008, 23.811], [7.941, 6.67, 17.866], [9.988, 4.649, 20.217], [8.494, 5.821, 19.642], [2.915, 4.441, 22.283], [10.088, 7.13, 19.891], [2.922, 8.259, 23.804], [2.308, 2.093, 14.81], [9.922, 0.567, 23.762], [9.772, 0.392, 16.561], [5.531, 7.772, 19.038], [2.916, 3.009, 23.81], [2.922, 9.692, 22.279], [8.174, 0.594, 21.805], [4.67, 5.845, 21.798], [1.247, 3.431, 15.822], [1.167, 1.856, 23.382], [2.923, 0.568, 23.747], [0.442, 9.676, 17.572], [1.779, 5.988, 14.065], [6.586, 10.05, 20.123], [6.312, 9.308, 18.161], [6.419, 4.441, 22.285], [8.165, 3.316, 21.99], [1.166, 7.107, 23.382], [10.011, 9.905, 20.125], [6.689, 2.145, 19.658], [8.166, 5.844, 21.801], [1.226, 5.651, 19.61], [2.97, 4.766, 20.215], [2.511, 8.362, 15.337], [1.164, 0.598, 21.801], [9.848, 1.975, 20.341], [6.425, 9.692, 22.28], [4.409, 8.713, 14.804], [8.108, 10.446, 17.888], [6.504, 5.005, 20.073], [7.318, 3.127, 15.087], [3.648, 5.435, 14.509], [10.174, 3.594, 17.08], [4.494, 2.953, 18.675], [4.92, 1.034, 16.159], [4.466, 5.165, 12.706], [10.406, 7.583, 11.597], [8.109, 7.472, 15.482], [10.497, 8.197, 14.797], [1.43, 9.672, 14.192], [1.215, 6.726, 15.839], [0.005, 1.726, 17.897], [5.669, 9.524, 16.142], [9.812, 5.498, 16.188], [6.346, 3.759, 18.385], [0.884, 6.977, 17.783], [9.008, 2.382, 15.874], [6.412, 1.435, 14.474], [0.747, 0.741, 15.142], [4.586, 8.801, 12.783], [7.698, 0.541, 13.105]]}, "structure_after_r2SCAN": {"cell_angstrom": [10.5, 10.5, 29.0], "elements": "O O Si O O O O Si O O O Si O O O Si O Si Si O O O O O O O Si O Si Si O O O Si O O Si O Si O Si O O O O Si O O Si O Si O O O O Si O O Si O O Si Si O O Si Si O Si Si O O O O Hf O O O O O O O O O Hf Hf O Hf Hf O O Hf O Hf O O O Hf O Hf Hf O O O O O O Hf Hf O O O Hf Hf O O Hf O Hf O O Hf O O O Hf O O O O Hf Hf O Hf O O O Hf O O O O Hf Hf O O Sn Sn Sn O Sc O O O O Sc Sn O O O Sn O O O O O Sn", "tags": "10001001100001100100101100100110101011111001100111110011100001001111001122121112221222121112211211212121222122111212121122221221111222112111212111111111111111111111111", "positions_angstrom": [[6.39, 9.075, 9.863], [10.329, 9.98, 5.407], [3.38, 1.358, 6.11], [6.757, 5.049, 8.304], [10.311, 10.116, 12.459], [6.169, 8.656, 5.607], [4.841, 9.188, 7.789], [3.475, 8.641, 11.573], [6.922, 5.27, 15.522], [3.032, 5.545, 5.182], [8.821, 7.913, 5.483], [7.364, 7.682, 6.151], [7.902, 3.769, 6.335], [8.197, 7.297, 10.197], [0.891, 2.542, 10.297], [0.332, 0.782, 6.226], [10.494, 8.426, 7.516], [4.246, 2.053, 9.099], [10.331, 9.633, 8.605], [9.469, 2.91, 8.331], [8.36, 5.762, 12.263], [4.723, 3.605, 8.932], [4.92, 5.817, 10.148], [5.381, 0.894, 9.305], [10.488, 4.592, 6.627], [1.016, 7.548, 5.217], [10.298, 3.502, 9.614], [3.54, 8.05, 5.845], [9.413, 3.357, 6.771], [3.765, 5.618, 11.29], [5.84, 2.953, 16.527], [0.295, 0.471, 7.829], [9.282, 3.863, 10.798], [10.304, 8.426, 5.885], [2.454, 5.864, 16.288], [1.853, 0.997, 5.79], [0.506, 9.082, 11.471], [2.68, 4.475, 10.905], [2.232, 2.921, 11.153], [3.516, 3.772, 15.114], [8.609, 8.716, 14.216], [9.912, 2.078, 5.903], [6.963, 6.157, 5.847], [8.058, 4.556, 17.992], [0.67, 4.77, 9.062], [3.625, 4.202, 5.948], [1.872, 6.428, 7.348], [2.023, 9.169, 12.146], [7.712, 8.462, 9.198], [3.827, 9.401, 10.197], [5.819, 4.632, 9.542], [8.163, 8.343, 12.697], [3.558, 1.579, 7.717], [3.666, 2.724, 5.259], [3.358, 1.979, 10.442], [5.082, 9.791, 9.266], [7.796, 3.29, 13.002], [4.324, 0.111, 5.643], [2.386, 6.914, 5.864], [5.187, 4.408, 6.316], [7.48, 7.823, 7.75], [8.787, 7.219, 11.697], [4.714, 9.126, 6.188], [2.556, 3.998, 7.172], [0.733, 9.42, 9.911], [8.028, 4.267, 11.709], [7.91, 6.444, 16.078], [6.723, 4.076, 10.762], [6.7, 4.818, 6.693], [1.29, 4.928, 7.584], [2.021, 2.62, 12.711], [8.786, 9.674, 9.088], [6.06, 6.294, 23.468], [0.809, 9.048, 21.708], [2.719, 4.027, 17.208], [0.801, 6.32, 21.516], [2.281, 7.67, 19.349], [3.095, 0.495, 14.544], [0.856, 4.341, 18.153], [4.313, 9.05, 21.696], [4.312, 1.075, 21.511], [6.06, 1.044, 23.464], [4.593, 0.566, 17.872], [2.557, 6.296, 23.462], [9.562, 10.168, 22.005], [7.808, 2.331, 23.101], [4.595, 7.098, 14.933], [7.808, 7.58, 23.098], [0.626, 1.589, 19.499], [1.976, 10.331, 19.716], [4.364, 5.5, 17.674], [4.309, 2.333, 23.094], [4.308, 3.799, 21.705], [4.534, 1.629, 19.504], [2.752, 2.083, 16.63], [9.559, 8.733, 23.533], [3.11, 7.092, 11.331], [8.051, 1.328, 19.458], [6.057, 8.735, 23.52], [4.079, 6.65, 19.388], [4.309, 7.585, 23.089], [8.264, 10.28, 14.577], [6.057, 3.485, 23.529], [2.558, 2.153, 19.608], [0.805, 3.796, 21.705], [9.556, 6.291, 23.468], [7.815, 9.045, 21.708], [0.588, 8.977, 18.886], [9.554, 4.915, 21.998], [9.556, 3.483, 23.526], [7.581, 7.078, 17.551], [9.586, 5.146, 19.926], [8.106, 6.314, 19.367], [2.556, 4.916, 21.998], [9.696, 7.642, 19.587], [2.563, 8.735, 23.519], [1.919, 2.356, 14.699], [9.563, 1.043, 23.477], [9.362, 0.651, 16.283], [5.256, 8.109, 18.815], [2.557, 3.484, 23.525], [2.562, 10.168, 21.994], [7.815, 1.069, 21.52], [4.31, 6.32, 21.512], [0.855, 3.709, 15.7], [0.808, 2.332, 23.097], [2.564, 1.044, 23.462], [0.085, 9.935, 17.249], [1.543, 6.106, 13.942], [6.185, 10.54, 19.836], [6.011, 9.649, 17.886], [6.059, 4.916, 21.999], [7.806, 3.792, 21.705], [0.806, 7.582, 23.097], [9.727, 10.409, 19.814], [6.424, 2.576, 19.345], [7.807, 6.319, 21.516], [0.837, 6.038, 19.349], [2.595, 5.179, 19.889], [2.176, 8.563, 15.194], [0.805, 1.073, 21.516], [9.492, 2.482, 20.153], [6.066, 10.168, 21.994], [4.097, 8.935, 14.692], [7.77, 10.715, 17.644], [6.114, 5.461, 19.749], [6.961, 3.387, 14.901], [3.443, 5.625, 14.404], [9.756, 3.898, 16.906], [4.153, 3.392, 18.603], [4.542, 1.34, 15.916], [4.408, 5.228, 12.712], [10.368, 7.574, 11.592], [7.733, 7.742, 15.139], [10.173, 8.444, 14.631], [1.156, 9.936, 14.047], [0.85, 6.998, 15.612], [-0.568, 1.973, 17.754], [5.379, 9.82, 15.925], [9.471, 5.826, 15.955], [6.024, 4.172, 18.111], [0.596, 7.228, 17.591], [8.623, 2.659, 15.717], [5.997, 1.739, 14.264], [0.371, 1.026, 14.938], [4.517, 8.978, 12.74], [7.227, 0.879, 12.846]]}, "run_times": ["melt and quench of 2 cells with the learned potential PET-MAD, 64 runs (167 atoms): 2,119 to 5,516 s each on 4 vCPUs (AMD EPYC, Intel Xeon).", "r²SCAN relaxation, 127 runs (167 atoms): 116 to 1,240 s each on 16 vCPUs (AMD EPYC, Intel Xeon).", "HSE06 single point, 4 runs (167 atoms): 439 to 842 s each on 16 vCPUs (AMD EPYC, Intel Xeon)."]}